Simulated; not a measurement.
{"material": "amorphous Hf₆₀Ti₂₇La₁₃ oxide", "family": "amorphous high-κ oxides", "design": {"base": "Hf", "second": "Ti", "second_percent": 27, "third": "La", "third_percent": 13, "fourth": null, "fourth_percent": 0, "nitrogen": 0}, "nominal_atomic_percent": {"Hf": 20.44, "La": 4.43, "O": 65.93, "Ti": 9.2}, "method": "The learned potential PET-MAD-S 1.6 cooled 6 melts of about 98 atoms (starting temperature 4000 to 4500 K) at 93 to 280 K/ps, with its pressure corrected to DFT's, to 45% of their starting temperature, and then to 300 K in a few ps. r²SCAN+rVV10 then relaxed each glass's atoms and volume at 0 K. Springs kept the hot anions from pairing. So fast a quench leaves more disorder than a real glass has, and the composition may really crystallise or unmix. VASP then calculated the cells in r²SCAN+rVV10 at one k-point, without spin. A cell counts as relaxed if no force is over 0.15 eV/Å. A learned potential proposes how the ions follow a strain or a field, and directions in which it slides are pinned. That can leave one cell's modulus a fifth too high. The moduli are Voigt's averages, an upper bound. Neighbours are counted within 1.32 times the cation's usual distance to its three nearest anions, and their means are over the cations. The mean bond length averages each kind of bond's median. The formation energy is from the elements' crystals and molecules, whose runs had their own cutoff and k-meshes, with no correction. The electrons' responses are plain r²SCAN's. The spectrum is of independent electrons on a finer mesh, with the empty bands raised by HSE06's shift. Tauc's line is fitted where α is 30,000 to 200,000 per cm, and no gap is given where it ends well below the cells' lowest transitions. The index is at 633 nm, from ε∞ in a finite field, with that spectrum's dispersion.", "check_against_measurements": {"summary": "Against measurements on dense films and bulk glasses of oxides and oxynitrides, this method's mean error, and its root-mean-square error in a change, were: density 1% low and 5% (45 cases); Young's modulus 18% low and 21% (29 cases); index 1% high and 3% (34 cases); dielectric constant κ 3% low and 37% (76 cases); Tauc gap 13% low and 23% (31 cases, and 1 with no value). Over amorphous materials of all sorts, they were 1% high and 2% for 50 bond lengths, and 1% high and 13% for 53 coordination numbers. No formation energy or thermal conductivity was compared.", "properties": {"density": {"bar": "met", "least_change_taken_as_resolved": "12%"}, "Young's modulus": {"bar": "missed, with an error in a change of 21% (23% among films), against a bar of 11% and 64% for predicting no change", "least_change_taken_as_resolved": "26%"}, "refractive index": {"bar": "missed, with an error in a change of 4.1% among films, against a bar of 3.5% and 19% for predicting no change", "least_change_taken_as_resolved": "7%"}, "dielectric constant κ": {"bar": "missed, with an error in a change of 37% (45% among films), against a bar of 15% and 90% for predicting no change", "least_change_taken_as_resolved": "57%"}, "Tauc gap": {"bar": "missed, with an error in a change of 23%, against a bar of 9% and 39% for predicting no change", "least_change_taken_as_resolved": "26%"}, "mean bond length": {"bar": "missed, with an error in a change of 2.7% among films, against a bar of 2% and 22% for predicting no change", "least_change_taken_as_resolved": "4%"}, "mean coordination number": {"bar": "missed, with an error in a change of 13% (15% among films), against a bar of 10% and 69% for predicting no change", "least_change_taken_as_resolved": "17%"}}}, "density_g_per_cm3": {"mean": 7.527, "standard_error": 0.028, "cells": 6}, "youngs_modulus_gpa": {"mean": 126.268, "standard_error": 2.563, "cells": 6}, "refractive_index": {"mean": 2.144, "standard_error": 0.008, "cells": 4}, "static_dielectric_constant": {"mean": 21.839, "standard_error": 0.836, "cells": 4}, "tauc_gap_ev": {"mean": 4.429, "standard_error": 0.024, "cells": 4}, "mean_coordination": {"mean": 6.264, "standard_error": 0.062, "cells": 6}, "mean_bond_length_angstrom": {"mean": 2.131, "standard_error": 0.008, "cells": 6}, "formation_energy_ev_per_atom": {"mean": -3.629, "standard_error": 0.005, "cells": 6}, "reuss_lower_bound_on_youngs_modulus_gpa": 113.363, "neighbours": {"Hf": {"O": {"number": 6.331, "median_distance_angstrom": 2.097}}, "La": {"O": {"number": 7.962, "median_distance_angstrom": 2.543}}, "O": {"Hf": {"number": 1.969, "median_distance_angstrom": 2.097}, "La": {"number": 0.532, "median_distance_angstrom": 2.543}, "Ti": {"number": 0.735, "median_distance_angstrom": 1.925}}, "Ti": {"O": {"number": 5.296, "median_distance_angstrom": 1.925}}}, "spectrum": {"note": "Near and below the gap it includes the defect states that so fast a quench leaves.", "photon_energy_ev": [3.4, 3.9, 4.4, 4.9, 5.4, 5.9, 6.4, 6.9, 7.4], "epsilon_2": [0.0, 0.0, 0.03, 0.402, 1.524, 2.486, 2.921, 3.553, 4.425]}, "notes_on_the_results": {"remarks": ["2 of the 6 melts showed Bragg peaks at first, and ended amorphous only when cooled again, faster.", "HSE06's highest filled and lowest empty levels at Γ, which may be a defect's, lie 4.45, 4.42, 4.12, 4.55 eV apart in the cells. It puts the six levels on each side of the gap 1.22 eV further apart, on average, than r²SCAN does.", "Tauc's line is fitted to the cells' mean r²SCAN spectrum of independent electrons, raised by that much, where α is 30,000 to 200,000 cm⁻¹. α first reaches 10,000 cm⁻¹ at 4.65 eV and 100,000 cm⁻¹ at 5.20 eV.", "The cells' own indices are 2.150, 2.128, 2.134, 2.165, and those cells' mean density is 7.537 g/cm³."]}, "run_times": ["melt and quench on the learned potential PET-MAD-S 1.6 (with VASP's single points, to correct its pressure), 6 runs (97 to 102 atoms): 7,197 to 10,166 s each on 4 vCPUs (AMD EPYC).", "r²SCAN+rVV10 relaxation in VASP, 6 runs (97 to 102 atoms): 293 to 1,806 s each on 16 vCPUs (AMD EPYC, Intel Xeon).", "r²SCAN response to a field in VASP, 4 runs (97 to 102 atoms): 2,634 to 3,010 s each on 16 vCPUs (AMD EPYC).", "r²SCAN response to a field in VASP (again, by damped steps, as the Born charges had missed their sum rule) (97 atoms): 4,346 s on 16 vCPUs (AMD EPYC).", "r²SCAN+rVV10 force constants in VASP, 4 runs (97 to 102 atoms): 1,022 to 2,022 s each on 16 vCPUs (AMD EPYC, Intel Xeon).", "r²SCAN+rVV10 elastic constants in VASP, 6 runs (97 to 102 atoms): 1,133 to 2,072 s each on 16 vCPUs (AMD EPYC, Intel Xeon).", "HSE06 levels in VASP, 4 runs (97 to 102 atoms): 352 to 574 s each on 16 vCPUs (AMD EPYC).", "r²SCAN optical spectrum in VASP, 4 runs (97 to 102 atoms): 882 to 1,296 s each on 16 vCPUs (AMD EPYC, Intel Xeon)."]}